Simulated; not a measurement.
{"material": "amorphous SiO₂/largely crystalline HfO₂ with an oxide layer of 75% Pb and 25% Sm", "family": "dipole layers between amorphous silica and largely crystalline hafnia", "design": {"dopant": "Pb", "codopant": "Sm", "share": 25}, "added_cations_1e14_per_cm2": {"Pb": 5.44, "Sm": 1.81}, "method": "Learned potentials made this structure. NEP89 quenched the two films, and PET-MAD relaxed them, and then, with every mass set to 25 u, melted the middle of the stack at 5000 K, held it at 3200 K for 4.5 ps, cooled it to 1400 K in 9 ps and then to 100 K, and relaxed it. r²SCAN in our DFT code at 500 eV (PAW, Γ point, dipole correction) then relaxed it for up to 12 steps, towards 0.12 eV/Å. Atoms tagged 0 stayed where the potentials put them, and those tagged 2 moved as one body. The undoped stacks' and crystalline oxides' values were calculated beforehand in our DFT code, with the same PAW files. A threshold shift is the vacuum step of a blank, which is the same stack with a layer of HfO₂, less this stack's. The learned potential is poor for open 4f shells, so it melted Y in place of Sm, and only the DFT relaxation tells the two apart. There Sm is trivalent, with its 4f electrons held in the core, so their levels are left out of the gap.", "check_against_measurements": "This method missed its check: for six elements, differences between mean shifts were 0.32 V off, where 0.25 was allowed and predicting no change gives 0.44. That supports a large change's direction, and not its size. The other quantities are unchecked. No measured shift was compared for Pb. No measured shift was compared for Sm.", "limits": "There is no silicon channel, gate metal or fixed charge, and the layer was put at the interface by hand. The potentials have no explicit long-range electrostatics. PET-MAD's energies favour large dipoles more than r²SCAN's do, so it probably exaggerates differences between layers. The slab's free faces can set its gap. The melt's height is fixed by an assumed volume for each oxide, which the added thickness mostly repeats.", "note": "This is one small glass. Its step scatters from glass to glass by 0.6 to 1.2 V, depending on the layer, so only the mean of many is a prediction. A state's shares are as our DFT code divides it among the atoms, and another division would give other shares.", "caution": "Some of these results are doubtful; see the notes after them.", "zero_of_the_shifts": "The blank only adds HfO₂ to HfO₂, which should shift nothing, yet its vacuum step lies 0.26 ± 0.05 V from that of the stack with no layer, for an unknown cause. So the zero of these shifts is unsure by about that much, and those from the blank were mostly more negative than the measured ones.", "threshold_shift_of_all_cells_V": {"mean": -0.701, "standard_error": 0.072, "cells": 126, "mean_from_the_stack_with_no_layer": -0.436}, "r2SCAN": {"vacuum_step_hafnia_less_silica_eV": -0.942, "slab_gap_eV": 3.214, "highest_filled_state_shares": {"O": 0.73, "Si": 0.02, "Hf": 0.01, "Sm": 0.0, "Pb": 0.24}, "lowest_empty_state_shares": {"O": 0.37, "Si": 0.0, "Hf": 0.05, "Sm": 0.02, "Pb": 0.56}, "threshold_shift_V": -0.148, "largest_force_left_eV_per_angstrom": 0.075, "dopants": {"Pb": {"effective_coordination_number": 3.35, "oxygen_bond_angstrom": 2.314, "share_of_its_oxygens_on_Si": 0.31, "share_of_its_oxygens_on_Hf": 0.62}, "Sm": {"effective_coordination_number": 6.91, "oxygen_bond_angstrom": 2.374, "share_of_its_oxygens_on_Si": 0.07, "share_of_its_oxygens_on_Hf": 0.87}}, "Si_O_Si_bridges": 46, "oxygens_on_one_Si": 4, "O_O_bonds": 0}, "structure_from_the_learned_potentials": {"cell_angstrom": [10.5, 10.5, 30.0], "elements": "O O O Si O O Si Si O O O O O O Si O O Si Si O O O Si O O Si Si Si Si O O O Si Si O O O O O O O O O Si O Si O O O O O O Si Si Si O Si O Si O Si O O Si O Si Si O O O O O O O Hf Hf O O O Hf O O O Hf O Hf Hf O O O O Hf O Hf O O Hf O Hf O Hf O O Hf O Hf O O O O O O Hf O O O O Hf Hf Hf O O O O O Hf O Hf O O O Hf Hf Hf O O Hf O Hf O O O O O O O O O Sm Pb Pb O Pb O O O Sm Pb Pb O Pb", "tags": "01010100010011000111100111110000001010000111001100110011100000001111001121211112211112222111111121111222212212222111221122211112121121122122112111111111111111111", "positions_angstrom": [[1.491, 1.993, 8.954], [2.571, 3.668, 10.706], [9.067, 2.102, 5.448], [3.41, 9.54, 13.492], [9.126, 8.83, 7.606], [2.671, 5.674, 12.406], [10.117, 4.784, 8.33], [3.852, 3.66, 6.617], [1.049, 8.034, 7.673], [4.269, 9.219, 10.341], [8.272, 7.332, 5.606], [5.706, 0.946, 8.175], [7.568, 2.15, 9.833], [0.16, 10.184, 9.041], [5.2, 6.271, 7.232], [8.322, 10.027, 5.411], [3.523, 3.583, 8.177], [0.786, 0.87, 9.893], [2.144, 4.126, 12.215], [0.512, 4.328, 12.322], [8.96, 8.914, 11.794], [2.605, 4.09, 5.705], [10.39, 8.672, 8.608], [1.903, 0.109, 10.816], [9.129, 6.205, 11.806], [8.609, 2.097, 11.08], [7.666, 9.93, 11.671], [9.706, 4.718, 11.469], [1.323, 4.971, 6.08], [8.034, 4.657, 5.802], [4.728, 7.453, 6.226], [4.507, 6.543, 8.679], [7.152, 0.854, 8.926], [3.943, 8.838, 6.522], [2.634, 7.276, 10.278], [4.949, 4.838, 6.527], [10.118, 4.702, 9.91], [9.481, 3.463, 7.626], [6.614, 1.457, 5.729], [8.233, 0.871, 7.707], [0.058, 4.29, 5.34], [7.261, 10.123, 10.047], [2.644, 3.238, 13.431], [3.809, 7.93, 9.366], [1.112, 4.947, 7.708], [1.286, 8.006, 6.06], [10.127, 1.659, 10.695], [3.878, 1.506, 10.012], [4.82, 10.1, 6.095], [6.773, 6.34, 7.493], [8.598, 3.572, 11.754], [10.117, 7.683, 9.834], [9.26, 3.594, 6.009], [5.319, 1.043, 6.585], [2.903, 2.721, 9.427], [2.02, 9.99, 14.14], [3.55, 0.122, 10.825], [9.29, 6.03, 7.691], [9.034, 8.709, 5.981], [0.013, 8.662, 5.332], [8.076, 6.075, 6.609], [2.578, 8.879, 5.672], [1.52, 6.485, 5.583], [8.101, 0.973, 6.084], [3.286, 8.095, 12.76], [2.327, 7.162, 11.869], [9.843, 7.63, 11.42], [0.786, 7.583, 12.166], [3.565, 8.89, 8.101], [4.25, 2.17, 6.189], [3.933, 0.191, 12.417], [8.118, 0.961, 12.125], [6.934, 5.41, 23.962], [8.205, 4.941, 18.363], [4.222, 5.648, 24.062], [4.661, 9.119, 20.32], [6.036, 9.007, 18.689], [8.347, 1.339, 21.725], [0.264, 4.414, 16.479], [4.338, 1.745, 24.101], [8.246, 0.296, 24.104], [2.932, 8.608, 19.283], [7.621, 4.214, 20.914], [9.389, 8.787, 20.258], [2.703, 5.639, 18.589], [7.003, 7.338, 23.275], [1.44, 3.604, 22.492], [5.3, 7.36, 24.494], [0.02, 3.528, 24.081], [6.403, 0.109, 16.594], [2.054, 10.026, 16.996], [3.985, 2.049, 19.815], [2.559, 0.94, 20.659], [1.757, 10.384, 19.002], [5.623, 2.259, 18.3], [0.358, 7.114, 16.105], [9.596, 9.118, 23.897], [2.578, 6.524, 21.088], [4.08, 5.357, 20.192], [2.573, 3.751, 20.652], [9.641, 1.562, 20.08], [8.062, 8.096, 24.668], [8.349, 6.22, 22.13], [9.212, 5.147, 23.655], [5.729, 1.994, 22.668], [6.752, 0.46, 18.542], [2.752, 2.154, 23.019], [4.932, 5.435, 22.247], [0.347, 1.928, 21.952], [2.368, 5.06, 23.498], [3.016, 0.037, 24.261], [8.521, 9.051, 22.186], [6.424, 3.916, 22.513], [3.989, 1.303, 15.61], [3.379, 9.399, 21.947], [5.531, 5.187, 18.536], [10.295, 6.807, 24.141], [4.211, 8.974, 23.731], [9.496, 5.888, 17.078], [6.434, 7.037, 18.258], [4.669, 3.695, 24.576], [5.53, 0.055, 24.221], [8.057, 3.335, 23.56], [4.013, 0.226, 18.784], [0.117, 7.234, 20.878], [9.229, 5.502, 20.375], [5.851, 0.379, 20.563], [9.423, 1.839, 23.438], [0.078, 5.854, 18.75], [0.244, 0.39, 24.048], [5.22, 3.556, 20.555], [6.837, 3.692, 19.141], [6.866, 0.155, 22.595], [1.604, 7.129, 19.409], [0.313, 10.267, 20.676], [2.915, 7.388, 23.957], [1.725, 0.258, 22.528], [6.629, 9.474, 12.787], [1.332, 6.865, 22.75], [5.836, 8.809, 22.328], [10.05, 3.585, 20.021], [0.06, 5.099, 22.073], [0.874, 8.834, 22.864], [5.135, 7.136, 20.067], [3.09, 2.769, 18.175], [4.616, 9.349, 14.587], [5.144, 7.524, 16.694], [0.353, 8.705, 18.634], [4.282, 9.67, 16.831], [6.248, 7.48, 14.784], [1.885, 5.644, 15.544], [0.57, 1.506, 18.602], [4.51, 3.211, 16.558], [8.54, 10.257, 19.231], [8.208, 7.253, 19.524], [7.816, 6.943, 16.587], [1.204, 3.751, 18.62], [6.041, 0.751, 14.323], [1.879, 1.591, 14.913], [8.049, 2.102, 18.864], [0.106, 9.328, 16.276]]}, "structure_after_r2SCAN": {"cell_angstrom": [10.5, 10.5, 30.0], "elements": "O O O Si O O Si Si O O O O O O Si O O Si Si O O O Si O O Si Si Si Si O O O Si Si O O O O O O O O O Si O Si O O O O O O Si Si Si O Si O Si O Si O O Si O Si Si O O O O O O O Hf Hf O O O Hf O O O Hf O Hf Hf O O O O Hf O Hf O O Hf O Hf O Hf O O Hf O Hf O O O O O O Hf O O O O Hf Hf Hf O O O O O Hf O Hf O O O Hf Hf Hf O O Hf O Hf O O O O O O O O O Sm Pb Pb O Pb O O O Sm Pb Pb O Pb", "tags": "01010100010011000111100111110000001010000111001100110011100000001111001121211112211112222111111121111222212212222111221122211112121121122122112111111111111111111", "positions_angstrom": [[1.491, 1.993, 8.954], [2.594, 3.746, 10.644], [9.067, 2.102, 5.448], [3.301, 9.764, 13.376], [9.126, 8.83, 7.606], [2.727, 5.78, 12.344], [10.117, 4.784, 8.33], [3.852, 3.66, 6.617], [1.049, 8.034, 7.673], [4.345, 9.227, 10.304], [8.272, 7.332, 5.606], [5.706, 0.946, 8.175], [7.6, 2.142, 9.838], [0.12, 10.198, 9.012], [5.2, 6.271, 7.232], [8.322, 10.027, 5.411], [3.523, 3.583, 8.177], [0.792, 0.852, 9.868], [2.22, 4.228, 12.162], [0.584, 4.369, 12.292], [8.899, 8.883, 11.786], [2.605, 4.09, 5.705], [10.39, 8.672, 8.608], [1.942, 0.043, 10.695], [9.143, 6.185, 11.804], [8.643, 2.071, 11.09], [7.629, 9.926, 11.671], [9.749, 4.708, 11.474], [1.323, 4.971, 6.08], [8.034, 4.657, 5.802], [4.728, 7.453, 6.226], [4.507, 6.543, 8.679], [7.152, 0.854, 8.926], [3.943, 8.838, 6.522], [2.616, 7.368, 10.268], [4.949, 4.838, 6.527], [10.114, 4.686, 9.903], [9.481, 3.463, 7.626], [6.614, 1.457, 5.729], [8.233, 0.871, 7.707], [0.058, 4.29, 5.34], [7.246, 10.126, 10.039], [2.805, 3.312, 13.306], [3.827, 7.939, 9.363], [1.112, 4.947, 7.708], [1.286, 8.006, 6.06], [10.166, 1.625, 10.726], [3.886, 1.532, 9.926], [4.82, 10.1, 6.095], [6.773, 6.34, 7.493], [8.663, 3.543, 11.774], [10.112, 7.688, 9.834], [9.26, 3.594, 6.009], [5.319, 1.043, 6.585], [2.89, 2.745, 9.413], [1.92, 10.255, 13.979], [3.582, 0.136, 10.708], [9.29, 6.03, 7.691], [9.034, 8.709, 5.981], [0.013, 8.662, 5.332], [8.076, 6.075, 6.609], [2.578, 8.879, 5.672], [1.52, 6.485, 5.583], [8.101, 0.973, 6.084], [3.213, 8.255, 12.754], [2.314, 7.258, 11.862], [9.819, 7.626, 11.417], [0.761, 7.622, 12.162], [3.565, 8.89, 8.101], [4.25, 2.17, 6.189], [3.921, 0.322, 12.278], [8.131, 0.938, 12.123], [6.539, 6.082, 23.695], [7.792, 5.628, 18.089], [3.826, 6.319, 23.795], [4.317, 9.749, 20.08], [5.624, 9.621, 18.385], [7.955, 2.011, 21.464], [-0.062, 5.146, 16.192], [3.943, 2.416, 23.835], [7.85, 0.967, 23.837], [2.597, 9.232, 18.956], [7.225, 4.89, 20.65], [9.001, 9.44, 20.038], [2.307, 6.368, 18.193], [6.608, 8.009, 23.009], [1.044, 4.275, 22.226], [4.905, 8.032, 24.228], [-0.376, 4.199, 23.814], [6.153, 0.731, 16.376], [1.622, 10.717, 16.78], [3.578, 2.756, 19.532], [2.138, 1.686, 20.412], [1.394, 11.05, 18.806], [5.267, 2.855, 18.092], [0.079, 7.864, 16.114], [9.201, 9.79, 23.63], [2.194, 7.183, 20.792], [3.719, 6.019, 19.922], [2.209, 4.447, 20.34], [9.26, 2.215, 19.84], [7.667, 8.767, 24.402], [7.954, 6.892, 21.864], [8.817, 5.819, 23.389], [5.334, 2.666, 22.402], [6.425, 1.083, 18.304], [2.357, 2.826, 22.753], [4.537, 6.106, 21.98], [-0.049, 2.611, 21.696], [1.972, 5.732, 23.232], [2.621, 0.708, 23.994], [8.126, 9.723, 21.92], [6.028, 4.588, 22.247], [3.75, 1.671, 15.438], [2.987, 10.085, 21.661], [5.126, 5.793, 18.294], [9.9, 7.479, 23.875], [3.816, 9.646, 23.464], [9.151, 6.552, 16.803], [6.067, 7.622, 17.987], [4.274, 4.366, 24.31], [5.134, 0.727, 23.955], [7.662, 4.006, 23.293], [3.624, 0.879, 18.632], [-0.263, 7.906, 20.634], [8.834, 6.165, 20.122], [5.568, 0.949, 20.312], [9.028, 2.511, 23.172], [-0.322, 6.508, 18.523], [-0.151, 1.061, 23.782], [4.843, 4.21, 20.307], [6.472, 4.334, 18.884], [6.47, 0.826, 22.329], [1.207, 7.799, 19.142], [-0.051, 10.933, 20.465], [2.52, 8.059, 23.69], [1.33, 0.93, 22.261], [6.555, 9.515, 12.761], [0.936, 7.537, 22.483], [5.441, 9.48, 22.062], [9.632, 4.229, 19.776], [-0.335, 5.764, 21.804], [0.478, 9.506, 22.598], [4.794, 7.767, 19.818], [2.763, 3.416, 17.831], [4.503, 9.685, 14.471], [4.756, 7.933, 16.484], [-0.015, 9.396, 18.453], [3.898, 10.122, 16.691], [5.887, 7.75, 14.49], [1.79, 6.514, 15.758], [0.16, 2.106, 18.338], [4.252, 3.646, 16.195], [8.218, 10.905, 18.957], [7.852, 7.928, 19.264], [7.473, 7.598, 16.291], [0.78, 4.356, 18.277], [5.821, 1.105, 14.166], [1.65, 1.869, 14.698], [7.692, 2.754, 18.605], [-0.413, 10.029, 16.238]]}, "notes_on_the_results": {"known_limit": "Where our DFT code holds a lanthanide's 4f shell in the core, it uses pslibrary's PAW files with an added f projector. That projector was set by agreement with VASP, so a repeat in VASP isn't wholly independent. "}, "run_times": ["melt and quench of 2 cells with the learned potential PET-MAD, 64 runs (161 atoms): 2,015 to 6,331 s each on 4 vCPUs (AMD EPYC, Intel Xeon).", "r²SCAN relaxation in our DFT code, 127 runs (161 atoms): 126 to 974 s each on 16 vCPUs (AMD EPYC, Intel Xeon).", "HSE06 single point in our DFT code, 4 runs (161 atoms): 677 to 1,255 s each on 16 vCPUs (AMD EPYC, Intel Xeon)."]}